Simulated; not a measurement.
{"formula": "Bi2MgO4", "space_group": "C2/m", "property": "point defect", "of": {"defect": "F on O's site", "site": ["O", "4i", 0.3779, 0, 0.5502]}, "method": {"name": "r²SCAN supercell at one k-point, searched from several starting structures in PBEsol, relaxed in VASP, given its energies by single points in our DFT code, corrected for its size, and set against HSE06's band edges", "program": "VASP 6.6.1 for the supercells' structures, with our DFT code for their energies, our DFT code for the band edges and the permittivity, and pydefect 0.10.1 for the correction", "known_error": "Twenty donors' levels were 0.15 eV from measured ones on average, but the seven deeper than 0.1 eV were 0.4 off and the worst 1.4; formation energies were 0.5 eV off for Schottky and Frenkel pairs, nearly all in halides, and a like calculation of neutral oxygen vacancies was 0.8 eV off. All those tests but the oxygen vacancies' had VASP's energies for the supercells, and not our DFT code's. The cells weren't relaxed again in our DFT code, which would usually change the energies only slightly. A capture's relaxation and emission peak are more sensitive to that."}, "notes": ["Charges from +1 to −1 were calculated, in a supercell of 56 atoms whose images lie 9.5 Å apart. There, at one mean-value k-point, away from Γ, VASP relaxed twelve defect structures with PBEsol, and then, with r²SCAN, the best at each charge that the defect held. A relaxation stops, often at its first step in the second functional, once it is predicted to gain under 4 meV more in the first or 8 meV in the second, and that gain is counted. One that runs out of steps may have up to 50 meV left. The size correction (after Kumagai and Oba) uses a static permittivity of 8 to 42 by axis. Of two sites it is on the one that is lowest at a charge of +1, by 0.10 eV in PBEsol. Its other charges were started only there, and on another site its levels may differ."], "caution": "Some of these results are doubtful; see the notes after them.", "structure": {"cell": {"a": 10.306, "b": 3.365, "c": 6.701, "beta": 115.17}, "sites": [["Bi", "4i", 0.2051, 0, 0.2265], ["Mg", "2c", 0, 0, 0.5], ["O", "4i", 0.1679, 0, 0.8056], ["O", "4i", 0.3779, 0, 0.5502]], "relaxed_in": "r²SCAN", "starting_structure": "a calculated one from the Materials Project"}, "values": {"host_band_gap_eV": 3.23, "stable_charges": [1, 0, -1], "transition_levels": [{"charges": "+1/0", "above_valence_band_eV": 3.03, "below_conduction_band_eV": 0.2, "kind": "electron localised at the defect"}, {"charges": "0/-1", "above_valence_band_eV": 3.15, "below_conduction_band_eV": 0.08}], "formation_energy_with_fermi_level_at_valence_band_top_eV": {"+1": -1.77, "0": 1.26, "-1": 4.41}, "formation_energy_with_fermi_level_in_mid_gap_eV": -0.16, "growth_for_these_energies": {"favours_the_defect": "most", "chemical_potentials_from_elements_at_0_K_eV": {"F": -3.85, "O": -2.14}, "in_equilibrium_with": ["the phases into which the crystal would decompose, in its place", "elemental Bi", "solid Bi₂O₃ from the Materials Project", "solid MgO from the Materials Project", "solid MgF₂ from the Materials Project"]}, "unpaired_electrons": {"+1": 0, "0": 1, "-1": 0}, "capture_of_a_carrier": {"charge_before": 0, "captures": "hole", "zero_phonon_line_eV": 3.03, "relaxation_energy_eV": 1.1, "mean_phonon_energy_meV": 35, "huang_rhys_factor": 31.0, "classical_barrier_to_nonradiative_capture_eV": 0.85, "emission_peak_if_radiative_eV": 1.94, "emission_width_at_300_K_eV": 0.6}}, "ground_state": {"method": "r²SCAN", "program": "our DFT code", "energy_above_hull_meV_per_atom": 49, "magnetic_order": "none"}, "notes_on_the_results": {"notes": ["Aligned by the mean electrostatic potential, HSE06's valence-band top lies 0.50 eV below r²SCAN's, and its conduction-band bottom 0.21 eV above r²SCAN's, whose gap is 2.53 eV with the supercell's settings. These values leave out spin–orbit coupling, which narrows the ground state's gap by 0.08 eV. Unless it is said below, a deep level stays put while those edges move, so its depth changes by that edge's shift.", "The formation energies and levels are from single points in our DFT code with r²SCAN, at the same k-point, on the structures that VASP relaxed: the perfect cell's and the defect's at charges of +1, 0 and −1, and also as the trapped electron distorts it. The elements' energies are our DFT code's too, as the chemical potentials are. The structures, the spins, the orbitals that decide which states count and the relaxation that follows a capture are VASP's. So are r²SCAN's own gap and band edges above, and the energy by which the perfect crystal traps a carrier, which therefore compares only roughly with the energies here.", "At the level (+1/0) the electron is localised on a single Bi (one with 1 F and 3 O neighbours). Its energy is taken from the orbital that it fills, in the distorted cell with that orbital empty, since r²SCAN would spread it out, and moves with the conduction-band bottom from r²SCAN to HSE06.", "At a charge of +1, it has 2 Mg at 2.24 Å, 3 Bi at 2.44 to 2.79 Å and 2 O at 2.72 Å, where O had 3 Bi at 2.14 to 2.63 Å, 2 Mg at 2.21 Å and 2 O at 2.79 Å. At a charge of −1, it has 2 Mg at 2.12 Å, where O had 1 Bi at 2.14 Å and 2 Mg at 2.21 Å (of which 1 Bi is now 3.26 Å away), and lies 0.3 Å off the site, and one Bi atom has moved 0.9 Å away from the defect's site. At a charge of 0 the defect has the localised electron. 50% of its orbital is on one Bi, with 11% on one O nearby. The Bi's 3 bonds to O, of 2.13 to 2.36 Å, change by between −0.05 and +0.41 Å, and its bond to F, of 2.44 Å, lengthens by 0.43 Å. The Bi moves 0.35 Å relative to those neighbours.", "These energies put the crystal 49 meV per atom above its competing phases of other formulas, so it is taken as level with them, which narrows the chemical potentials' range or fixes them.", "At a charge of 0 the defect can capture a hole from the valence-band top, which frees 3.03 eV. The atoms then move, by 5.1 amu^½ Å in mass-weighted distance, and give 1.10 eV to phonons, so the emission peaks at 1.94 eV. Of that relaxation, 0.32 eV is the correction for the cell's size, mostly for the ions' polarisation beyond it. The motion and its forces are only those within the cell. By the forces that set off that motion, the phonons' mean energy is 35 meV, and so the Huang–Rhys factor is 31. That makes the band 0.46 eV wide at half its height in the cold, and 0.60 eV at 300 K. The two states' parabolas cross 0.85 eV up, which is the classical barrier to capture without light. Any error in HSE06's gap passes into these energies. Stiff modes rule the phonons' mean energy, so the Huang–Rhys factor is a lower bound. The hole is taken from its band's edge, though by this method it first traps itself in this crystal, by 0.36 eV, which would lower the zero-phonon line by as much. In our tests in GaN, this method's emission peaks were 0.15 to 0.9 eV too low.", "F₂ and O₂ are taken as no richer than at 1000 K and 1 bar, and all else is at 0 K. With the Fermi level less than 1.77 eV above the valence-band top its energy is below zero, so it would form until it had pushed the Fermi level back.", "The level (0/−1) lies so near the conduction-band bottom that the charge −1 may not be stable. The charge 0 is stable by only 0.06 eV, which is within this method's error, so it may not be stable at all. Only the nearest neighbours are listed, so longer bonds may be left out. In such a compound of Bi, HSE06's gap may be too wide as well as too narrow, and the levels' depths err with it. The edges' error also passes into the formation energies of charged states, and of those with a shallow or localised carrier.", "The remaining notes are on the crystal's structure and ground state.", "The crystal's relaxation began in space group C2/m with 14 atoms in the primitive cell, and ended within 0.03 Å of a smaller cell in that group.", "Another structure of this formula, one built by analogy with a form of MgSb₂O₄, in space group P4_2/mbc, lies 39 meV per atom below the crystal.", "Without spin–orbit coupling, a wide gap in r²SCAN of an oxide of Bi is typically within about 10% of the measured edge of absorption."]}, "run_times": {"this_property": ["Our DFT code, r²SCAN single point, 2 runs (7 atoms): 7 s (108 k-points) and 19 s (450 k-points) on 4 vCPUs.", "Our DFT code, HSE06 single point with band energies (7 atoms, 108 k-points, bands at 3 k-points): 45 s on 16 vCPUs (Intel Xeon).", "Our DFT code, r²SCAN single point with band energies (7 atoms, 225 k-points, bands at 4 k-points): 9 s on 4 vCPUs (Intel Xeon Platinum 8488C).", "Our DFT code, r²SCAN DFPT Γ-point phonons, permittivity and Born charges with their ground state (7 atoms, 108 k-points, further k-points of its own for the field's response): 13 s on 16 vCPUs (AMD EPYC).", "pydefect, finite-size charge corrections, 18 runs: 2 to 5 s each on 4 vCPUs (AMD EPYC), summing to 50 s.", "Our DFT code, r²SCAN single point, 5 runs (56 atoms, 1 k-point): from 17 s (charged cell) to 28 s (spin-polarised) on 4 vCPUs (Intel Xeon), summing to 1.8 min.", "Our DFT code, r²SCAN single point with band energies (7 atoms, 225 k-points, bands at 18 k-points): 8 s on 4 vCPUs (Intel Xeon).", "Its runs, timed or not, include those on the perfect crystal, and any on an element, but not those behind its hull of competing phases."]}}